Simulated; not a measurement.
{"formula": "PbGe(PO4)2", "space_group": "C2/c", "property": "dielectric response", "method": {"name": "r²SCAN perturbation theory, at 0 K", "program": "dft", "known_error": "In our tests of r²SCAN on salts of Pb or Bi, without spin–orbit coupling, the static permittivity was typically 17% from the measured one and up to 68% (12 crystals), and no electronic permittivity under 10 was compared with a measurement."}, "notes": ["The indices and the reflectance, at normal incidence, hold well below the gap and above the vibrations, and the polarisability is by Clausius and Mossotti's relation. A single permittivity is a mean over directions, and the single index and the reflectance follow from the mean electronic permittivity. The principal indices are listed lowest first, and the birefringence is their spread.", "Tensors have x along a and y in the plane of a and b, and a Born tensor is that of the atom at its site's listed position, with a row for each direction of the field. An element's sites are numbered in the structure's order.", "The listed frequencies are harmonic, at Γ and transverse, with each degenerate set given once. Stability away from Γ wasn't calculated.", "The remaining notes are on the crystal's structure and ground state.", "The gap in r²SCAN is typically 20 to 30% too narrow, by our tests.", "With spin–orbit coupling a gap in r²SCAN is usually too narrow, so it needn't be nearer the real one than the gap without."], "structure": {"cell": {"a": 16.518, "b": 5.065, "c": 7.979, "beta": 115.11}, "sites": [["Pb", "4e", 0, 0.673, 0.25], ["Ge", "4c", 0.25, 0.25, 0], ["P", "8f", 0.1494, 0.2395, 0.2649], ["O", "8f", 0.0554, 0.2852, 0.1173], ["O", "8f", 0.1515, 0.0272, 0.8641], ["O", "8f", 0.1694, 0.4643, 0.4105], ["O", "8f", 0.2234, 0.2309, 0.1996]], "relaxed_in": "r²SCAN", "starting_structure": "a calculated one from the Materials Cloud three-dimensional crystals database, as copied in the data set Massive Atomic Diversity"}, "values": {"static_permittivity": 19.2, "electronic_permittivity": 3.22, "ionic_permittivity": 16.0, "refractive_index": 1.79, "principal_refractive_indices": [1.777, 1.787, 1.817], "birefringence": 0.039, "reflectance_below_the_gap": 0.081, "electronic_polarisability_Å3_per_formula_unit": 15.3, "static_permittivity_tensor": [[12.5, 0, -2.2], [0, 11.2, 0], [-2.2, 0, 33.9]], "electronic_permittivity_tensor": [[3.27, 0, 0.06], [0, 3.19, 0], [0.06, 0, 3.19]], "born_charges_e": [{"site": "Pb", "mean": 3.28, "tensor": [[3.54, 0, 0.29], [0, 2.97, 0], [0.09, 0, 3.33]]}, {"site": "Ge", "mean": 4.43, "tensor": [[4.46, -0.02, -0.52], [-0.05, 4.32, 0.2], [0.5, -0.3, 4.52]]}, {"site": "P", "mean": 3.75, "tensor": [[3.73, -0.07, 0.27], [-0.24, 4.13, -0.3], [-0.31, -0.24, 3.41]]}, {"site": "O1", "mean": -1.87, "tensor": [[-1.8, 0.51, -0.39], [0.53, -1.56, 0.15], [-0.23, 0.02, -2.25]]}, {"site": "O2", "mean": -1.99, "tensor": [[-1.69, 0.19, -0.27], [0.26, -2.71, -0.8], [-0.3, -0.76, -1.58]]}, {"site": "O3", "mean": -1.95, "tensor": [[-1.65, -0.01, -0.28], [0.04, -2.36, -0.83], [-0.38, -0.83, -1.84]]}, {"site": "O4", "mean": -1.8, "tensor": [[-2.59, 0.02, 0.78], [0.08, -1.14, 0.03], [0.93, 0.05, -1.66]]}], "infrared_active_frequencies_cm-1": [33, 77, 103, 122, 131, 171, 194, 207, 216, 249, 268, 297, 299, 307, 315, 317, 384, 414, 422, 444, 497, 499, 535, 537, 578, 588, 657, 691, 956, 960, 987, 1008, 1048, 1051, 1124, 1136], "permittivity_that_each_adds": [8.81, 1.0, 2.35, 0.05, 0.0, 0.15, 0.45, 0.06, 0.1, 0.04, 0.11, 0.05, 0.77, 0.4, 0.15, 0.12, 0.03, 0.24, 0.12, 0.0, 0.02, 0.04, 0.01, 0.09, 0.03, 0.02, 0.12, 0.0, 0.28, 0.01, 0.08, 0.0, 0.12, 0.01, 0.17, 0.0], "other_optical_frequencies_cm-1": [56, 62, 85, 114, 134, 148, 181, 218, 221, 238, 265, 284, 288, 340, 386, 418, 418, 460, 487, 536, 554, 560, 578, 635, 658, 927, 931, 982, 995, 1047, 1080, 1181, 1189], "highest_polar_longitudinal_frequency_cm-1": 1220}, "ground_state": {"method": "r²SCAN", "program": "dft", "energy_above_hull_meV_per_atom": 0, "magnetic_order": "none"}, "notes_on_the_results": {"notes": ["Of the 16.0 that the ions add to the mean permittivity, 8.81 comes from the vibration at 33 cm⁻¹ (kinetic energy 56% Pb, 21% O, 13% Ge and 10% P) and 2.35 from that at 103 cm⁻¹ (53% Pb, 31% O and 12% P). The polar vibrations' mean frequency, weighted by what each adds and taken over inverse squares, is 43 cm⁻¹.", "The lowest optical vibration's kinetic energy is 56% Pb, 21% O, 13% Ge and 10% P, and the highest one's 70% O and 30% P.", "The structure's symmetry forbids piezoelectricity."]}, "run_times": {"this_property": ["r²SCAN DFPT Γ-point phonons, permittivity and Born charges with their ground state (24 atoms, 36 k-points, further k-points of its own for the field's response): 2.0 min on 16 vCPUs (Intel Xeon)."]}}